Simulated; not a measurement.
{"formula": "Cs3CaCu2F9", "space_group": "C2", "property": "magnetic ground state among collinear orders", "method": {"name": "r²SCAN+U (U = 3 eV on Cu)", "program": "dft", "known_error": "It can choose the wrong order, or give one to a crystal that really has none, and on three antiferromagnets of divalent Cu in our tests, r²SCAN with a U made the strongest coupling 1.3 to 1.9 times the measured one. Its competing phases and elements may have used any of our builds. Put on one zero, their energies agreed within 0.13 meV per atom in nine of ten, but about one magnetic run in fifty ended in another state."}, "notes": ["The moments are spins alone, and a site's is that within a sphere whose radius is about 0.4 of its atom's shortest bond.", "A label such as F5 counts that element's sites, in the structure's order.", "In our tests on five chlorides and bromides, the gap in r²SCAN with a U was up to 1.5 eV too narrow. We have tested no fluoride, whose gap may be several eV too narrow.", "With a U, an order of the d orbitals can distort a crystal far more than it really does."], "caution": "Some of these results are doubtful; see the notes after them.", "structure": {"cell": {"a": 10.484, "b": 6.272, "c": 7.588, "beta": 93.91}, "sites": [["Cs", "2a", 0, 0, 0], ["Cs", "4c", 0.1714, 0.5117, 0.6792], ["Ca", "2b", 0, 0.0198, 0.5], ["Cu", "4c", 0.1545, 0.5104, 0.1768], ["F", "2a", 0, 0.4867, 0], ["F", "4c", 0.0761, 0.7668, 0.3349], ["F", "4c", 0.0846, 0.2866, 0.3189], ["F", "4c", 0.1853, 0.0056, 0.6717], ["F", "4c", 0.2304, 0.7033, 0.028]], "relaxed_in": "r²SCAN+U (U = 3 eV on Cu)", "starting_structure": "a calculated one from the Alexandria database"}, "values": {"magnetic_order": "antiferromagnetic", "kind_of_order_is_decided_in_this_method": true, "net_moment_μB_per_formula_unit": 0.0, "site_moments_μB": {"Cu": [0.79, -0.79], "F5": [0.06, -0.06], "F4": [0.04, -0.04], "F3": [0.04, -0.04]}, "list_of_orders": [{"order": "the ground state's order (spins opposed in all of the Cu–Cu pairs at 4.06 Å, none at 4.67 Å and 1/3 at 6.05 Å)", "energy_meV_per_magnetic_atom": -11.8}, {"order": "spins opposed in all of the Cu–Cu pairs at 4.06 Å, none at 4.67 Å and 2/3 at 6.05 Å", "energy_meV_per_magnetic_atom": -11.7}, {"order": "spins opposed in all of the Cu–Cu pairs at 4.06 Å, half at 4.67 Å and 1/3 at 6.05 Å", "energy_meV_per_magnetic_atom": -11.2}, {"order": "spins opposed in all of the Cu–Cu pairs at 4.06 Å, all at 4.67 Å and all at 6.05 Å", "energy_meV_per_magnetic_atom": -10.8}, {"order": "parallel spins", "energy_meV_per_magnetic_atom": 0}]}, "ground_state": {"method": "r²SCAN+U", "program": "dft", "energy_above_hull_meV_per_atom": 24}, "notes_on_the_results": {"notes": ["By their coarse meshes of k-points, the list's energies can be several meV off.", "The crystal's relaxation began in space group P-3m1 with 15 atoms in the primitive cell, and didn't keep that symmetry.", "Spins are opposed in all of the Cu–Cu pairs at 4.06 Å and in none at 4.67 Å. The spins form alternating (210) layers, 2.0 Å apart. The pairs that F bridges at over 140° are Cu–F–Cu at 4.06 Å (172°), all opposed.", "This is the lowest state found from 11 collinear starts. The list's distances and energies, per Cu, are from rougher runs with fewer k-points, on the structure relaxed from parallel spins. With the full k-points, and relaxed only where that promised a gain, this state lies 11.8 meV per Cu below parallel spins. Relaxing this order promised next to no gain, so its structure is the one to which the parallel start relaxed. The list leaves out further states, from −10.7 up.", "The electrons with a U may settle in several states, and this is the lowest that a search found in this cell. The orbitals with a U have less symmetry than the starting structure, and the atoms were free to follow. A run that starts from free atoms' orbitals, with high parallel spins, ends instead in a metal. That lies 44 meV per atom above the lowest state that a search of the orbitals finds, with both on a starting guess that a learned potential had relaxed and DFT hadn't."]}}